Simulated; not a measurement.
{"formula": "Na2CrF4", "space_group": "P2_1/c", "property": "electric field gradients and quadrupole couplings", "method": {"name": "r²SCAN+U (U = 1 eV on Cr)", "program": "dft", "known_error": "In our tests on 74 crystals, none a known magnet or with a U, 83 quadrupole couplings lay typically 10% from the measured ones, but small ones can be far off, and in four salts with nearly degenerate d orbitals Fe's Mössbauer splittings were mostly 1.6 to 3 times too large."}, "notes": ["The gradients are for atoms at rest. Vzz is the tensor's principal value of largest size. A coupling is the size of eQVzz/h, for the isotope's tabulated quadrupole moment Q (Stone, IAEA, INDC(NDS)-0833, 2021). A site's number counts its element's sites in the structure's order.", "The gradients are those of the magnetic state, whose order, uneven filling of the orbitals or slight distortion can give a site a gradient or an asymmetry that the structure's symmetry forbids. Where it makes a site's atoms differ, the largest is given. An NQR line leaves out the hyperfine field of that order, which would split it.", "The remaining notes are on the crystal's structure and ground state.", "In our tests on five chlorides and bromides, the gap in r²SCAN with a U was up to 1.5 eV too narrow. We have tested no fluoride, whose gap may be several eV too narrow.", "r²SCAN+U can choose the wrong magnetic order, or give one to a crystal that really has none."], "caution": "The crystal's structure or ground state is in some doubt; see the notes after the results.", "structure": {"cell": {"a": 3.357, "b": 9.36, "c": 5.641, "beta": 92.77}, "sites": [["Na", "4e", 0.4874, 0.1822, 0.5783], ["Cr", "2a", 0, 0, 0], ["F", "4e", 0.0072, 0.6958, 0.6321], ["F", "4e", 0.4307, 0.0486, 0.2416]], "relaxed_in": "r²SCAN+U (U = 1 eV on Cr)", "starting_structure": "a measured one from the Crystallography Open Database"}, "values": {"sites": {"Na": {"Vzz_1e21_V_per_m2": -0.7, "asymmetry": 0.48, "Vzz_axis": "at 47° to its shortest bond (to F)", "isotope": "23Na", "quadrupole_coupling_size_MHz": 1.76, "highest_NQR_line_MHz": 0.913}, "Cr": {"Vzz_1e21_V_per_m2": -3.29, "asymmetry": 0.34, "isotope": "53Cr", "quadrupole_coupling_size_MHz": 11.9, "highest_NQR_line_MHz": 6.08}, "F1": {"Vzz_1e21_V_per_m2": 3.91, "asymmetry": 0.32}, "F2": {"Vzz_1e21_V_per_m2": 4.29, "asymmetry": 0.35}}}, "ground_state": {"method": "r²SCAN+U", "program": "dft", "energy_above_hull_meV_per_atom": 68, "magnetic_order": "ferromagnetic", "kind_of_order_is_decided_in_this_method": false}, "notes_on_the_results": {"notes": ["The remaining notes are on the crystal's structure and ground state.", "The lowest calculated mixture of competing phases rests on the fitted energy of Cr, with which that metal's compounds are usually off by 0.1 eV for each of its atoms, and seldom by over 0.3. Alloys and other metal-rich compounds of Cr are left out in r²SCAN+U, and one of them might lower the mixture.", "The magnetic order is undecided, since the lowest states are too close to rank with confidence.", "The electrons with a U may settle in several states, and this is the lowest that a search found in this cell."]}, "run_times": {"this_property": ["r²SCAN+U single point with electric field gradients (14 atoms, 220 k-points, spin-polarised): 21 s on 16 vCPUs (AMD EPYC)."]}}